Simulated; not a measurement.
{"formula": "C8H18ClLiN2O4", "space_group": "Fdd2", "property": "refractive index and optical absorption", "method": {"name": "r²SCAN+rVV10 by independent particles, moved to HSE06's gap, without excitons, local fields, phonons or spin–orbit coupling", "program": "dft", "known_error": "In our tests on 54 crystals with direct gaps over 1.2 eV, it missed the refractive index measured below the gap by 3% on average, while Abbe numbers were about a quarter too high, and absorption near the edge was often only half the measured."}, "notes": ["The onsets share the error of HSE06's gap. In our tests on 19 crystals other than halides to which it gave over 6 eV, HSE06 missed the measured gap, mostly an edge of absorption, by 0.65 eV on average, and was usually too narrow.", "The remaining notes are on the crystal's structure and ground state.", "The gap in r²SCAN+rVV10 is typically 20 to 30% too narrow, by our tests."], "structure": {"cell": {"a": 14.112, "b": 14.493, "c": 12.154}, "sites": [["Li", "8a", 0, 0, 0.0014], ["C", "16b", 0.0198, 0.1938, 0.3844], ["C", "16b", 0.079, 0.2506, 0.0362], ["C", "16b", 0.0931, 0.2317, 0.562], ["C", "16b", 0.1022, 0.1651, 0.1028], ["O", "16b", 0.0542, 0.0936, 0.0908], ["O", "16b", 0.0763, 0.4225, 0.4144], ["N", "16b", 0.0158, 0.2542, 0.4832], ["H", "16b", 0.008, 0.1229, 0.4112], ["H", "16b", 0.0358, 0.2842, 0.8279], ["H", "16b", 0.0297, 0.3224, 0.4576], ["H", "16b", 0.0892, 0.2014, 0.3468], ["H", "16b", 0.0838, 0.1605, 0.5886], ["H", "16b", 0.0823, 0.3134, 0.0856], ["H", "16b", 0.0888, 0.2788, 0.6315], ["H", "16b", 0.0897, 0.4912, 0.7695], ["H", "16b", 0.117, 0.0055, 0.7214], ["Cl", "8a", 0, 0, 0.5668]], "relaxed_in": "r²SCAN+rVV10", "starting_structure": "a measured one from the Crystallography Open Database"}, "values": {"refractive_index_at_long_wavelengths": 1.55, "electronic_permittivity": 2.41, "refractive_index_at_589_nm": 1.57, "refractive_index_at_589_nm_by_polarisation": {"along a": 1.58, "along b": 1.58, "along c": 1.55}, "birefringence_at_long_wavelengths": 0.028, "birefringence_at_589_nm": 0.029, "abbe_number": 57, "onset_of_direct_absorption_at_1_per_μm_eV": 6.25, "onset_above_band_gap_eV": 0.06, "onset_of_direct_absorption_at_10_per_μm_eV": 6.56, "direct_absorption_at_589_nm_per_μm": 0, "efficiency_of_an_ideal_solar_cell_0.5_μm_thick_by_direct_absorption_percent": 0.0}, "ground_state": {"method": "r²SCAN+rVV10", "program": "dft", "energy_above_hull_meV_per_atom": 123, "magnetic_order": "none"}, "notes_on_the_results": {"notes": ["Every transition is moved up by 1.05 eV, which makes the least direct gap 6.19 eV, as in HSE06. That is also its band gap.", "The transition across r²SCAN+rVV10's least direct gap, at Γ, is forbidden or nearly so: its Kane energy 2|p|²/m is under 0.01 eV. The first transition at that point whose mean Kane energy is 1 eV or more lies 0.46 eV higher.", "The polarisations' onsets lie close together: their spread, from where one reaches 1 per μm to where all do, is 0.04 eV.", "Up to 13 eV, the mean ε₂, smoothed, has peaks of 0.67 at 6.6 eV, 2.3 at 8.0 eV, 2.0 at 10.1 eV and 2.3 at 12.0 eV."]}, "run_times": {"this_property": ["HSE06 single point with band energies (68 atoms, 2×2×2 k-mesh, bands at 1 k-point): 30 s on 16 vCPUs (AMD EPYC).", "r²SCAN+rVV10 single point with independent-particle optics, 2 runs (68 atoms, 3×3×3 k-mesh): 31 s (1 k-point for the optics, 107 empty bands) and 4.4 min (156 empty bands) on 16 vCPUs (AMD EPYC).", "Together these used 86 vCPU-minutes."]}}